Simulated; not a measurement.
{"formula": "LaAgSeS", "space_group": "R-3m", "property": "band gap under pressure", "method": {"name": "r²SCAN+rVV10, from cells of slightly less and more volume with the shape and atoms relaxed, at 0 K", "program": "dft", "known_error": "In our tests of r²SCAN on nine mostly stiff crystals without moments, the gap's dE/d ln V was on average 1.0 eV from the measured one and its dE/dP 7 meV per GPa, though a soft crystal's error per GPa can be many times that."}, "notes": ["The remaining notes are on the crystal's structure and ground state.", "r²SCAN+rVV10 puts Cu's and Ag's filled d levels too high, so such a compound's gap is typically 0.6 to 1.1 eV too narrow, and can close."], "caution": "Some of these results are doubtful; see the notes after them.", "values": {"gap_slope_with_pressure_meV_per_GPa": 31.8, "gap_slope_with_log_volume_eV": -1.99, "least_direct_gap_slope_with_log_volume_eV": -2.15, "hydrostatic_bulk_modulus_GPa": 62.7}, "structure": {"cell": {"a": 4.573, "c": 33.375}, "sites": [["Ag", "6c", 0, 0, 0.1937], ["La", "6c", 0, 0, 0.3908], ["Se", "6c", 0, 0, 0.1124], ["S", "6c", 0, 0, 0.3025]], "relaxed_in": "r²SCAN+rVV10", "starting_structure": "a calculated one from the Alexandria database"}, "ground_state": {"method": "r²SCAN+rVV10", "program": "dft", "energy_above_hull_meV_per_atom": 41, "band_gap_eV": 2.05, "magnetic_order": "none"}, "notes_on_the_results": {"notes": ["With 2% less and more volume (steps of 0.02 in ln V), and the shape and atoms relaxed, the pressure changes by +1.31 and −1.20 GPa, which is a bulk modulus of 62.7 GPa. Each 1% of volume changes a by 0.30% and c by 0.40%.", "The r²SCAN+rVV10 gap changes by +41 meV when squeezed and by −39 meV when stretched, so dE/d ln V is −1.99 eV and dE/dP is 31.8 meV per GPa.", "The least direct gap changes by +44 meV when squeezed and by −42 meV when stretched, so its dE/d ln V is −2.15 eV and its dE/dP is 34.4 meV per GPa.", "In this method a strain lowers the structure's energy, so it is mechanically unstable, and these results are for it with its symmetry kept."]}, "run_times": {"this_property": ["r²SCAN+rVV10 relaxation in a fixed cell, 5 runs (8 atoms, 242 k-points): from 8 s (3 steps) to 17 s (5 steps) on 16 vCPUs (AMD EPYC), summing to 63 s.", "r²SCAN+rVV10 single point with band energies, 3 runs (8 atoms, 50 k-points, bands at 27 k-points): 9 to 12 s each on 4 vCPUs (AMD EPYC), summing to 32 s.", "Together these used 19 vCPU-minutes."]}}